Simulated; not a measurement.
{"formula": "Y2MnCrO6", "space_group": "P2_1/c", "property": "surface energy and band edges", "of": {"face": "(0 1 0)", "termination": "2 O, with Y at 0.66 Å beneath it as cut", "pattern": "1 of 2 that end so"}, "method": {"name": "r²SCAN+U (U = 1.7 eV on Mn and 1 eV on Cr) on a slab, with HSE06 for the band edges that are marked so", "program": "dft", "known_error": "Magnets with a gap are untested, and on ten faces of other crystals ionisation energies were on average 0.8 eV too low in r²SCAN and 0.4 eV off in HSE06, and up to 1.7 and 1.1 too low. No slab in those tests had a U."}, "notes": ["The slab was started in the crystal's magnetic order, and no other was tried at the face.", "The moments are sizes, for each element's outermost atoms, however deep those lie. Each is within a sphere whose radius is about 0.4 of its atom's shortest bond, so a change in that bond at the face changes the value by that alone.", "The cut breaks 15.3 Y–O (2.31 to 2.49 Å), 5.1 Cr–O (2.04 Å) and 5.1 Mn–O (2.12 Å) bonds per nm², for the two new faces together.", "In the slab's middle, the orbitals that have a U started from the crystal's own filling. Near its faces they went on from a thinner slab's, which had started from that too. The free atoms were slightly shaken. The outer ions' other fillings weren't searched, and one may lie lower.", "The slab is bare and stoichiometric. A learned potential (PET-OMat) chose its cut and starting positions, from which r²SCAN+U relaxed it, with its middle held. A reconstruction may have been missed.", "The remaining notes are on the crystal's structure and ground state.", "In our tests on oxides, the gap in r²SCAN with a U missed measured ones by 0.5 eV on average, and was about as often too wide as too narrow.", "r²SCAN+U can choose the wrong magnetic order, or give one to a crystal that really has none."], "caution": "Some of these results are doubtful; see the notes after them.", "structure": {"cell": {"a": 5.291, "b": 5.679, "c": 9.047, "beta": 125.21}, "sites": [["Y", "4e", 0.2696, 0.0741, 0.7506], ["Mn", "2a", 0, 0, 0], ["Cr", "2d", 0.5, 0, 0.5], ["O", "4e", 0.1359, 0.0373, 0.2445], ["O", "4e", 0.2534, 0.6838, 0.0568], ["O", "4e", 0.3649, 0.1953, 0.0524]], "relaxed_in": "r²SCAN+U (U = 1.7 eV on Mn and 1 eV on Cr)", "starting_structure": "a calculated one from the Materials Project", "slab": {"atoms": 120, "thickness_A": 17.0, "surface_cell": {"a": 9.05, "b": 9.13, "gamma": 108.8}}}, "values": {"surface_energy_J_per_m2": 1.4, "ionisation_energy_eV": 5.16, "electron_affinity_eV": 4.04, "ionisation_energy_hse06_eV": 5.94, "electron_affinity_hse06_eV": 3.41, "gap_at_face_eV": 1.12, "tensile_surface_stress_averaged_over_directions_N_per_m": 0.0, "outer_atoms_move_out_from_slab_middle_A": {"O": -0.21}, "moment_within_spheres_of_topmost_atoms_μB": {"Mn": 3.21, "Cr": 2.32}, "their_moment_within_spheres_in_the_crystal_μB": {"Mn": 3.29, "Cr": 2.36}}, "ground_state": {"method": "r²SCAN+U", "program": "dft", "energy_above_hull_meV_per_atom": 26, "magnetic_order": "antiferromagnetic"}, "notes_on_the_results": {"notes": ["In HSE06 the crystal and the slab may have their open shells in different states, so its band edges are less sure.", "Another cut of this face gives 1.42 J/m².", "The remaining notes are on the crystal's structure and ground state.", "Another structure of this formula, one from the Materials Project in space group P2_1/c too but with its atoms arranged differently, lies 17 meV per atom below the crystal."]}, "run_times": {"this_property": ["The learned potential PET-OMat, first guess at the structure, which DFT may not use (40 atoms): 13 s on 4 vCPUs (AMD EPYC).", "The learned potential PET-OMat, screening and relaxations of candidate slabs, 5 runs: from 89 s (at most 96 atoms, 1 face) to 11 min (at most 200 atoms, 9 faces) on 16 vCPUs, summing to 18 min.", "r²SCAN+U relaxation in a fixed cell, 10 runs (spin-polarised): from 77 s (40 atoms, 27 k-points, 5 steps) to 8.8 min (160 atoms, 3 k-points, cell with vacuum, 7 steps) on 16 vCPUs (AMD EPYC), summing to 39 min.", "r²SCAN+U relaxation in a fixed cell (240 atoms, 3 k-points, spin-polarised, cell with vacuum, 6 steps): 8.9 min on 32 vCPUs (AMD EPYC).", "r²SCAN+U single point, 19 runs (spin-polarised): from 45 s (40 atoms, 45 k-points) to 8.1 min (240 atoms, 3 k-points, cell with vacuum) on 16 vCPUs (AMD EPYC), summing to 61 min.", "r²SCAN+U single point, 2 runs (120 atoms, 49 k-points, spin-polarised, cell with vacuum): 18 to 48 min each on 32 vCPUs (AMD EPYC).", "r²SCAN+U single point with band energies, 5 runs (spin-polarised): from 17 s (40 atoms, 16 k-points, bands at 1 k-point) to 22 min (240 atoms, 3 k-points, bands at 11 k-points, cell with vacuum) on 16 vCPUs (AMD EPYC), summing to 46 min.", "HSE06 single point with band energies (40 atoms, 16 k-points, bands at 2 k-points, spin-polarised): 3.0 min on 16 vCPUs (AMD EPYC).", "HSE06 single point, 4 runs (spin-polarised, cell with vacuum): from 74 min (80 atoms, 4 k-points) to 6.8 h (160 atoms, 2 k-points) on 32 vCPUs, summing to 11 h.", "Together these used 430 vCPU-hours.", "These runs were for 6 cuts of its faces together."]}}